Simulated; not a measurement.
{"material": "amorphous Si₀.₆Al₀.₄O₁.₈ on Ge", "family": "amorphous insulators on silicon, germanium and other cubic channels", "design": {"channel": "Ge", "host": "Si", "guest": "Al", "share": 0.4, "nitrogen": 0}, "what": "one periodic stack of amorphous Si₀.₆Al₀.₄O₁.₈ and Ge(001), with two interfaces", "formula": "Al20Ge88O106Si30", "method": "A stack is periodic, with two abrupt interfaces on Ge(001), and has no native oxide, interlayer, hydrogen or fixed charge. The insulator has just enough extra anions to take the electrons of the faces' cut bonds. The insulator was melted and quenched between the faces by the learned potential PET-MAD, with every mass set to 25 u, under restraints that keep the channel whole, its back bonds free of anions, the anions apart and the film unpolarised. Then r²SCAN relaxed it for up to about eight steps at one k-point, with the channel's inner planes held, and lined up the two sides by the potentials at their atoms. The insulator's edges are medians over 6 cells of the glass alone, which PET-MAD quenched and r²SCAN relaxed. They are from PBE0 with 1/ε∞ of exact exchange, in one snapshot of PET-MAD's zero-point and 300 K vibrations. The channel's edges are HSE06's at r²SCAN's lattice, with the valence edge raised as spin–orbit coupling raises r²SCAN's. The code is our DFT code, but for the channel's lattice and spin–orbit shift and the glass's ε∞, which are VASP's.", "check_against_measurements": {"summary": "This method failed its check, against internal photoemission from one group on 12 channels and photoemission from seven groups on silicon. Between channels, a change in the insulator's conduction edge over the channel's valence edge was 0.68 eV off (root mean square), where 0.5 was allowed and predicting no change gives 0.70. A change of insulator was 0.69 eV off for electrons, against 0.64, and 0.87 for holes, against 0.92. Without silica, both were about twice as far off as predicting no change. Against internal photoemission, the conduction edges of insulators other than silica lay 0.5 eV too low on silicon, on average, and 0.5 eV too high on germanium. Barriers for holes were 0.7 eV too high on average, and Al₂O₃'s and HfO₂'s on silicon 0.9 to 2.3 eV too high. Nine of the alloy channels weren't compared, SiGe among them. The channel's gap, which the barrier for electrons subtracts, is unchecked, as are the density, the permittivity and the bonds.", "properties": {}}, "caveats": ["The potential feels no long-range field, and it sets where the ions near the interface end up, and so the interface's dipole. Melting eight pairs again in r²SCAN moved their mean barriers by up to 0.7 eV, and the standard errors leave that out.", "A stack has a gap if r²SCAN gives it over 0.3 eV at its one k-point. The others are averaged in, and the mean is unsound if they are the majority.", "By our own rule, a cell is partly crystallised if its cations' strongest Bragg peak is over half a perfect crystal's. Glassy ones have 0.15 to 0.4 of it, and some lie between.", "The hybrid's gaps of these glasses can miss those of real films by about 2 eV either way. Silica's is 9.9 eV against a measured 8.9 (Afanas'ev and Stesmans, 2000)."], "this_stack": {"electron_barrier_ev": 3.798, "hole_barrier_ev": 4.292, "r2scan_gap_at_one_k_point_ev": 0.454}, "mean_of_all_stacks": {"electron_barrier_ev": 4.495, "hole_barrier_ev": 3.595, "percent_with_a_gap": 70.0}, "partly_crystallised": false, "strongest_bragg_peak_of_the_cations": 0.163, "mean_atom_of_the_channel_faces": {"bonds_to_insulator_anions": 2.0, "bonds_to_insulator_cations": 0.062, "bonds_along_the_face": 0.0, "share_with_under_four_bonds": 0.062}, "largest_force_left_ev_angstrom": 0.065, "quench_ps": 13.8, "structure_from_learned_potential": {"lattice_angstrom": [[11.361, 0.0, 0.0], [0.0, 11.361, 0.0], [0.0, 0.0, 32.402]], "sites_fractional": [["Ge", 0.04, 0.0201, 0.4368], ["Ge", 0.2482, 0.2443, 0.4315], ["Ge", 0.0014, 0.4653, 0.4404], ["Ge", 0.2522, 0.7541, 0.4305], ["Ge", 0.4757, 0.9444, 0.441], ["Ge", 0.7799, 0.2698, 0.4332], ["Ge", 0.5309, 0.5307, 0.458], ["Ge", 0.7412, 0.7457, 0.4344], ["Ge", 0.1288, 0.3711, 0.3885], ["Ge", 0.3935, 0.1178, 0.3979], ["Ge", 0.1337, 0.8817, 0.3887], ["Ge", 0.3867, 0.6127, 0.3979], ["Ge", 0.6239, 0.3897, 0.3998], ["Ge", 0.8844, 0.1214, 0.3937], ["Ge", 0.6188, 0.8676, 0.39], ["Ge", 0.8871, 0.621, 0.3984], ["Ge", 0.9989, 0.2474, 0.3483], ["Ge", 0.2604, 0.0099, 0.3498], ["Ge", 0.001, 0.7511, 0.3516], ["Ge", 0.2552, 0.5045, 0.3509], ["Ge", 0.5092, 0.2545, 0.3539], ["Ge", 0.7505, 0.9997, 0.3516], ["Ge", 0.494, 0.7418, 0.3495], ["Ge", 0.7539, 0.5022, 0.3529], ["Ge", 0.125, 0.125, 0.3068], ["Ge", 0.375, 0.375, 0.3068], ["Ge", 0.125, 0.625, 0.3068], ["Ge", 0.375, 0.875, 0.3068], ["Ge", 0.625, 0.125, 0.3068], ["Ge", 0.875, 0.375, 0.3068], ["Ge", 0.625, 0.625, 0.3068], ["Ge", 0.875, 0.875, 0.3068], ["Ge", 0.0, 0.0, 0.263], ["Ge", 0.25, 0.25, 0.263], ["Ge", 0.0, 0.5, 0.263], ["Ge", 0.25, 0.75, 0.263], ["Ge", 0.5, 0.0, 0.263], ["Ge", 0.75, 0.25, 0.263], ["Ge", 0.5, 0.5, 0.263], ["Ge", 0.75, 0.75, 0.263], ["Ge", 0.125, 0.375, 0.2191], ["Ge", 0.375, 0.125, 0.2191], ["Ge", 0.125, 0.875, 0.2191], ["Ge", 0.375, 0.625, 0.2191], ["Ge", 0.625, 0.375, 0.2191], ["Ge", 0.875, 0.125, 0.2191], ["Ge", 0.625, 0.875, 0.2191], ["Ge", 0.875, 0.625, 0.2191], ["Ge", 0.0, 0.25, 0.1753], ["Ge", 0.25, 0.0, 0.1753], ["Ge", 0.0, 0.75, 0.1753], ["Ge", 0.25, 0.5, 0.1753], ["Ge", 0.5, 0.25, 0.1753], ["Ge", 0.75, 0.0, 0.1753], ["Ge", 0.5, 0.75, 0.1753], ["Ge", 0.75, 0.5, 0.1753], ["Ge", 0.125, 0.125, 0.1315], ["Ge", 0.375, 0.375, 0.1315], ["Ge", 0.125, 0.625, 0.1315], ["Ge", 0.375, 0.875, 0.1315], ["Ge", 0.625, 0.125, 0.1315], ["Ge", 0.875, 0.375, 0.1315], ["Ge", 0.625, 0.625, 0.1315], ["Ge", 0.875, 0.875, 0.1315], ["Ge", 0.9951, 0.0065, 0.087], ["Ge", 0.2538, 0.2474, 0.0869], ["Ge", 0.0018, 0.4971, 0.0862], ["Ge", 0.2435, 0.756, 0.0866], ["Ge", 0.4986, 0.0055, 0.0863], ["Ge", 0.7472, 0.2532, 0.0841], ["Ge", 0.4939, 0.5059, 0.0864], ["Ge", 0.7543, 0.7456, 0.0897], ["Ge", 0.1271, 0.3682, 0.0433], ["Ge", 0.3756, 0.1277, 0.039], ["Ge", 0.1027, 0.8672, 0.0441], ["Ge", 0.3699, 0.6357, 0.0418], ["Ge", 0.6119, 0.3759, 0.0411], ["Ge", 0.8789, 0.1349, 0.039], ["Ge", 0.6373, 0.8805, 0.0494], ["Ge", 0.8759, 0.6253, 0.0437], ["Ge", 0.0315, 0.2314, 0.9927], ["Ge", 0.2211, 0.0083, 0.0052], ["Ge", 0.9598, 0.7594, 0.9892], ["Ge", 0.2613, 0.484, 0.0018], ["Ge", 0.4726, 0.2829, 0.9906], ["Ge", 0.7696, 0.9825, 0.0023], ["Ge", 0.5239, 0.754, 0.0042], ["Ge", 0.7151, 0.5294, 0.0022], ["O", 0.2462, 0.5364, 0.7018], ["O", 0.4175, 0.211, 0.5612], ["O", 0.8937, 0.3605, 0.4544], ["O", 0.9652, 0.2441, 0.7017], ["Al", 0.1349, 0.6365, 0.8355], ["Si", 0.9343, 0.3291, 0.9054], ["O", 0.3481, 0.3036, 0.6959], ["O", 0.8771, 0.2085, 0.5429], ["O", 0.9347, 0.4735, 0.9089], ["O", 0.3365, 0.1454, 0.7682], ["O", 0.0199, 0.2795, 0.9414], ["O", 0.7328, 0.4823, 0.9466], ["Si", 0.8378, 0.5656, 0.9231], ["O", 0.0887, 0.7535, 0.9591], ["O", 0.5728, 0.0421, 0.8853], ["O", 0.7899, 0.601, 0.7971], ["O", 0.3399, 0.4043, 0.7724], ["O", 0.8129, 0.3666, 0.6708], ["Si", 0.9117, 0.5552, 0.776], ["O", 0.5705, 0.9562, 0.4813], ["O", 0.6222, 0.1006, 0.8038], ["Al", 0.3938, 0.2638, 0.7921], ["O", 0.8099, 0.8405, 0.4709], ["O", 0.4783, 0.6626, 0.8956], ["Si", 0.7191, 0.7244, 0.7989], ["O", 0.748, 0.1731, 0.4736], ["Al", 0.608, 0.9562, 0.5337], ["O", 0.6423, 0.6445, 0.4576], ["O", 0.9778, 0.192, 0.7788], ["O", 0.5065, 0.8292, 0.9522], ["Al", 0.6687, 0.3493, 0.9146], ["Si", 0.6583, 0.0492, 0.6588], ["O", 0.6988, 0.7852, 0.7559], ["O", 0.2671, 0.5894, 0.8159], ["Si", 0.2675, 0.0533, 0.7386], ["O", 0.5251, 0.092, 0.6499], ["Si", 0.9989, 0.1994, 0.5663], ["Si", 0.645, 0.4243, 0.5607], ["O", 0.4712, 0.4963, 0.6866], ["O", 0.3381, 0.0273, 0.6963], ["O", 0.8035, 0.2803, 0.9144], ["O", 0.4079, 0.619, 0.7509], ["Si", 0.0076, 0.9248, 0.5813], ["O", 0.6194, 0.2379, 0.869], ["Al", 0.682, 0.6919, 0.5828], ["O", 0.6192, 0.4547, 0.8763], ["Si", 0.4111, 0.7645, 0.9183], ["Al", 0.0668, 0.885, 0.867], ["O", 0.9981, 0.263, 0.6094], ["O", 0.61, 0.7077, 0.828], ["O", 0.9763, 0.3048, 0.8588], ["Al", 0.6098, 0.9383, 0.9264], ["Al", 0.1243, 0.5816, 0.6638], ["O", 0.1799, 0.667, 0.5377], ["Si", 0.3814, 0.5953, 0.702], ["O", 0.1621, 0.9745, 0.8921], ["O", 0.5516, 0.7046, 0.6094], ["O", 0.6149, 0.6394, 0.986], ["O", 0.6909, 0.3289, 0.5266], ["O", 0.1284, 0.6949, 0.4556], ["O", 0.7061, 0.8469, 0.9027], ["Al", 0.2532, 0.3901, 0.7243], ["O", 0.0739, 0.4835, 0.4914], ["O", 0.9401, 0.9259, 0.6253], ["O", 0.6853, 0.3643, 0.6042], ["Si", 0.3747, 0.0731, 0.5655], ["Al", 0.7549, 0.9076, 0.7313], ["O", 0.038, 0.9855, 0.4887], ["O", 0.8235, 0.9872, 0.7702], ["O", 0.3741, 0.8804, 0.8922], ["O", 0.8012, 0.7316, 0.6151], ["O", 0.9227, 0.6844, 0.5138], ["O", 0.6957, 0.5553, 0.5584], ["Si", 0.8241, 0.8516, 0.6388], ["O", 0.7923, 0.6429, 0.8835], ["O", 0.669, 0.0271, 0.9642], ["O", 0.2754, 0.0542, 0.5303], ["O", 0.4516, 0.8876, 0.6453], ["O", 0.2305, 0.9388, 0.7647], ["O", 0.1355, 0.6374, 0.8892], ["Al", 0.1388, 0.0862, 0.5125], ["O", 0.4021, 0.3665, 0.6219], ["Si", 0.6695, 0.2224, 0.781], ["Si", 0.9625, 0.7437, 0.7131], ["O", 0.0015, 0.9638, 0.8221], ["O", 0.2729, 0.3336, 0.4737], ["Si", 0.3945, 0.3489, 0.5723], ["Si", 0.1702, 0.6552, 0.9362], ["O", 0.7376, 0.1637, 0.6455], ["Al", 0.4714, 0.186, 0.8923], ["Al", 0.8418, 0.3206, 0.7234], ["Al", 0.5626, 0.5964, 0.8596], ["O", 0.3342, 0.7592, 0.591], ["O", 0.5371, 0.2737, 0.9376], ["O", 0.1196, 0.8415, 0.5841], ["O", 0.8729, 0.6612, 0.9564], ["Al", 0.1035, 0.8817, 0.7845], ["O", 0.4792, 0.9787, 0.5605], ["O", 0.7029, 0.8062, 0.541], ["O", 0.1316, 0.3334, 0.7464], ["O", 0.6898, 0.082, 0.5434], ["O", 0.3038, 0.7062, 0.943], ["O", 0.7112, 0.9374, 0.6329], ["O", 0.0492, 0.0611, 0.5679], ["Al", 0.915, 0.2961, 0.8107], ["O", 0.7633, 0.2743, 0.8139], ["O", 0.0578, 0.7128, 0.6798], ["O", 0.1287, 0.7913, 0.8281], ["O", 0.5035, 0.4269, 0.5544], ["O", 0.8925, 0.4114, 0.7667], ["O", 0.5509, 0.3056, 0.7859], ["O", 0.0977, 0.24, 0.5304], ["O", 0.1685, 0.6197, 0.6157], ["O", 0.0025, 0.8237, 0.7508], ["Al", 0.9705, 0.3344, 0.6549], ["Si", 0.3724, 0.538, 0.7907], ["O", 0.3795, 0.6975, 0.6692], ["Si", 0.2886, 0.9847, 0.913], ["O", 0.9426, 0.8317, 0.8912], ["O", 0.0203, 0.5729, 0.8062], ["O", 0.8075, 0.8216, 0.8286], ["Si", 0.4489, 0.3643, 0.6684], ["O", 0.7952, 0.0453, 0.8516], ["O", 0.1334, 0.1188, 0.9819], ["O", 0.4166, 0.2751, 0.8475], ["Si", 0.1993, 0.7191, 0.5831], ["Si", 0.4025, 0.0177, 0.6519], ["O", 0.9128, 0.6191, 0.7313], ["O", 0.6711, 0.0064, 0.7056], ["O", 0.3535, 0.8543, 0.4558], ["O", 0.3511, 0.1106, 0.909], ["O", 0.3657, 0.3902, 0.9767], ["O", 0.1401, 0.1081, 0.7243], ["O", 0.9107, 0.8922, 0.5469], ["O", 0.7246, 0.2333, 0.7364], ["Si", 0.7462, 0.1964, 0.5236], ["Si", 0.8399, 0.8, 0.5187], ["O", 0.8491, 0.8275, 0.6913], ["O", 0.1685, 0.5317, 0.9616], ["O", 0.484, 0.508, 0.8213], ["Al", 0.0706, 0.6453, 0.5033], ["Al", 0.1797, 0.3723, 0.5146], ["Si", 0.6988, 0.3007, 0.6475], ["Si", 0.8141, 0.7859, 0.8817], ["Si", 0.0601, 0.2148, 0.7393], ["Al", 0.5479, 0.3655, 0.8384], ["O", 0.1503, 0.1344, 0.4537], ["O", 0.272, 0.3991, 0.555], ["O", 0.0518, 0.4512, 0.6672], ["O", 0.8781, 0.8899, 0.9793], ["Si", 0.6646, 0.1047, 0.8521], ["O", 0.2889, 0.9473, 0.9616], ["O", 0.58, 0.3116, 0.6736], ["Si", 0.8595, 0.9639, 0.8161], ["Si", 0.4326, 0.7588, 0.6268], ["O", 0.3221, 0.0597, 0.6131]]}, "structure_after_r2scan": {"lattice_angstrom": [[11.361, 0.0, 0.0], [0.0, 11.361, 0.0], [0.0, 0.0, 32.402]], "sites_fractional": [["Ge", 0.038, 0.0185, 0.4387], ["Ge", 0.2448, 0.2426, 0.4332], ["Ge", 0.9977, 0.4638, 0.4418], ["Ge", 0.2505, 0.7539, 0.4319], ["Ge", 0.4742, 0.9443, 0.4421], ["Ge", 0.7767, 0.2698, 0.4342], ["Ge", 0.5312, 0.5323, 0.4626], ["Ge", 0.7393, 0.7449, 0.4361], ["Ge", 0.1279, 0.3712, 0.39], ["Ge", 0.391, 0.1187, 0.3991], ["Ge", 0.1306, 0.8814, 0.3889], ["Ge", 0.3884, 0.6094, 0.3984], ["Ge", 0.6196, 0.3914, 0.3993], ["Ge", 0.883, 0.1201, 0.3941], ["Ge", 0.6185, 0.8676, 0.3912], ["Ge", 0.8854, 0.6213, 0.3998], ["Ge", 0.9987, 0.2474, 0.3494], ["Ge", 0.2594, 0.0092, 0.3507], ["Ge", 0.9994, 0.749, 0.3518], ["Ge", 0.2545, 0.5045, 0.3512], ["Ge", 0.5078, 0.2533, 0.3537], ["Ge", 0.7489, 0.9987, 0.3516], ["Ge", 0.4936, 0.7416, 0.3504], ["Ge", 0.7534, 0.5016, 0.3535], ["Ge", 0.125, 0.125, 0.3068], ["Ge", 0.375, 0.375, 0.3068], ["Ge", 0.125, 0.625, 0.3068], ["Ge", 0.375, 0.875, 0.3068], ["Ge", 0.625, 0.125, 0.3068], ["Ge", 0.875, 0.375, 0.3068], ["Ge", 0.625, 0.625, 0.3068], ["Ge", 0.875, 0.875, 0.3068], ["Ge", 0.0, 0.0, 0.263], ["Ge", 0.25, 0.25, 0.263], ["Ge", 0.0, 0.5, 0.263], ["Ge", 0.25, 0.75, 0.263], ["Ge", 0.5, 0.0, 0.263], ["Ge", 0.75, 0.25, 0.263], ["Ge", 0.5, 0.5, 0.263], ["Ge", 0.75, 0.75, 0.263], ["Ge", 0.125, 0.375, 0.2191], ["Ge", 0.375, 0.125, 0.2191], ["Ge", 0.125, 0.875, 0.2191], ["Ge", 0.375, 0.625, 0.2191], ["Ge", 0.625, 0.375, 0.2191], ["Ge", 0.875, 0.125, 0.2191], ["Ge", 0.625, 0.875, 0.2191], ["Ge", 0.875, 0.625, 0.2191], ["Ge", 0.0, 0.25, 0.1753], ["Ge", 0.25, 0.0, 0.1753], ["Ge", 0.0, 0.75, 0.1753], ["Ge", 0.25, 0.5, 0.1753], ["Ge", 0.5, 0.25, 0.1753], ["Ge", 0.75, 0.0, 0.1753], ["Ge", 0.5, 0.75, 0.1753], ["Ge", 0.75, 0.5, 0.1753], ["Ge", 0.125, 0.125, 0.1315], ["Ge", 0.375, 0.375, 0.1315], ["Ge", 0.125, 0.625, 0.1315], ["Ge", 0.375, 0.875, 0.1315], ["Ge", 0.625, 0.125, 0.1315], ["Ge", 0.875, 0.375, 0.1315], ["Ge", 0.625, 0.625, 0.1315], ["Ge", 0.875, 0.875, 0.1315], ["Ge", 0.996, 0.0053, 0.0874], ["Ge", 0.2537, 0.2472, 0.0873], ["Ge", 0.0006, 0.4975, 0.0872], ["Ge", 0.2423, 0.7565, 0.0872], ["Ge", 0.4987, 0.0058, 0.0873], ["Ge", 0.7475, 0.2525, 0.0851], ["Ge", 0.4938, 0.5058, 0.0866], ["Ge", 0.7533, 0.7455, 0.0901], ["Ge", 0.1246, 0.3684, 0.0445], ["Ge", 0.3752, 0.1254, 0.0394], ["Ge", 0.102, 0.8655, 0.0441], ["Ge", 0.3671, 0.6354, 0.0422], ["Ge", 0.6129, 0.3747, 0.0418], ["Ge", 0.8767, 0.133, 0.0399], ["Ge", 0.6349, 0.88, 0.05], ["Ge", 0.8749, 0.624, 0.0441], ["Ge", 0.0295, 0.2306, 0.9949], ["Ge", 0.22, 0.008, 0.007], ["Ge", 0.9585, 0.7578, 0.9914], ["Ge", 0.2591, 0.4831, 0.0036], ["Ge", 0.471, 0.2827, 0.9929], ["Ge", 0.7675, 0.9807, 0.0036], ["Ge", 0.5215, 0.7521, 0.0062], ["Ge", 0.7135, 0.5291, 0.004], ["O", 0.243, 0.5355, 0.703], ["O", 0.4138, 0.2086, 0.5626], ["O", 0.8897, 0.3598, 0.4557], ["O", 0.9619, 0.2448, 0.7029], ["Al", 0.1321, 0.6349, 0.8365], ["Si", 0.9301, 0.3273, 0.9073], ["O", 0.3463, 0.3032, 0.698], ["O", 0.8732, 0.2056, 0.5427], ["O", 0.9299, 0.4719, 0.9108], ["O", 0.3325, 0.1439, 0.7701], ["O", 0.0162, 0.279, 0.9436], ["O", 0.7285, 0.4808, 0.9484], ["Si", 0.8331, 0.5643, 0.9248], ["O", 0.0846, 0.7489, 0.9597], ["O", 0.5686, 0.0398, 0.8869], ["O", 0.7867, 0.5995, 0.7989], ["O", 0.3364, 0.403, 0.774], ["O", 0.8086, 0.3666, 0.6722], ["Si", 0.9078, 0.5534, 0.7775], ["O", 0.5665, 0.9489, 0.4835], ["O", 0.6174, 0.0986, 0.8055], ["Al", 0.39, 0.2624, 0.7937], ["O", 0.8071, 0.8401, 0.4727], ["O", 0.4757, 0.66, 0.8977], ["Si", 0.7148, 0.7223, 0.8002], ["O", 0.741, 0.1728, 0.4742], ["Al", 0.6043, 0.9537, 0.5355], ["O", 0.6406, 0.646, 0.4603], ["O", 0.9765, 0.191, 0.78], ["O", 0.5028, 0.827, 0.954], ["Al", 0.6643, 0.3472, 0.9163], ["Si", 0.6557, 0.0479, 0.6605], ["O", 0.6956, 0.7834, 0.7572], ["O", 0.2645, 0.5897, 0.8165], ["Si", 0.2637, 0.0526, 0.74], ["O", 0.5227, 0.0915, 0.6517], ["Si", 0.9935, 0.1984, 0.567], ["Si", 0.6407, 0.4217, 0.5622], ["O", 0.4675, 0.496, 0.6868], ["O", 0.3366, 0.0254, 0.6982], ["O", 0.7994, 0.2788, 0.9169], ["O", 0.4062, 0.6167, 0.7517], ["Si", 0.0033, 0.9237, 0.5829], ["O", 0.6153, 0.236, 0.8709], ["Al", 0.6786, 0.6899, 0.5843], ["O", 0.6142, 0.4526, 0.8781], ["Si", 0.4075, 0.7618, 0.9201], ["Al", 0.0619, 0.8821, 0.8685], ["O", 0.9904, 0.2635, 0.6099], ["O", 0.6056, 0.7055, 0.8293], ["O", 0.9719, 0.3024, 0.8607], ["Al", 0.6061, 0.9363, 0.9278], ["Al", 0.1216, 0.5808, 0.665], ["O", 0.1779, 0.6658, 0.5389], ["Si", 0.3781, 0.5947, 0.7028], ["O", 0.1576, 0.9712, 0.8936], ["O", 0.548, 0.7036, 0.6107], ["O", 0.6126, 0.6381, 0.9884], ["O", 0.6866, 0.3272, 0.5278], ["O", 0.1285, 0.6934, 0.4572], ["O", 0.7028, 0.8443, 0.9048], ["Al", 0.2503, 0.3896, 0.7257], ["O", 0.0709, 0.4815, 0.493], ["O", 0.9375, 0.923, 0.6272], ["O", 0.6816, 0.3608, 0.6053], ["Si", 0.3713, 0.0708, 0.5674], ["Al", 0.7517, 0.9059, 0.7328], ["O", 0.0365, 0.9823, 0.4906], ["O", 0.8186, 0.9857, 0.772], ["O", 0.3693, 0.8768, 0.8939], ["O", 0.7973, 0.7289, 0.6171], ["O", 0.9208, 0.6838, 0.5153], ["O", 0.6913, 0.5528, 0.5601], ["Si", 0.8207, 0.8496, 0.6404], ["O", 0.7865, 0.6404, 0.8851], ["O", 0.6653, 0.0242, 0.9659], ["O", 0.2712, 0.0512, 0.5326], ["O", 0.4504, 0.8871, 0.6471], ["O", 0.224, 0.939, 0.7663], ["O", 0.1347, 0.6331, 0.8902], ["Al", 0.1358, 0.0847, 0.5141], ["O", 0.3974, 0.3623, 0.6234], ["Si", 0.6664, 0.2197, 0.7826], ["Si", 0.9585, 0.7417, 0.7145], ["O", 0.996, 0.9611, 0.824], ["O", 0.2696, 0.3301, 0.4759], ["Si", 0.3899, 0.346, 0.5738], ["Si", 0.1675, 0.6514, 0.9374], ["O", 0.7352, 0.1627, 0.6475], ["Al", 0.4666, 0.1846, 0.894], ["Al", 0.8375, 0.3197, 0.7246], ["Al", 0.5586, 0.5945, 0.8611], ["O", 0.3306, 0.7614, 0.5924], ["O", 0.5328, 0.2717, 0.9397], ["O", 0.1156, 0.8407, 0.5851], ["O", 0.8684, 0.6595, 0.9581], ["Al", 0.0978, 0.8803, 0.7861], ["O", 0.4762, 0.9769, 0.5627], ["O", 0.7004, 0.8038, 0.5428], ["O", 0.1283, 0.334, 0.7477], ["O", 0.6854, 0.0805, 0.5445], ["O", 0.3007, 0.703, 0.945], ["O", 0.7088, 0.9364, 0.6343], ["O", 0.044, 0.0602, 0.5696], ["Al", 0.9123, 0.2933, 0.8123], ["O", 0.7612, 0.2684, 0.8158], ["O", 0.0557, 0.711, 0.6819], ["O", 0.1245, 0.7896, 0.8296], ["O", 0.4991, 0.4243, 0.5563], ["O", 0.8877, 0.4095, 0.7685], ["O", 0.5478, 0.3035, 0.7878], ["O", 0.0938, 0.2381, 0.5316], ["O", 0.1666, 0.6205, 0.6171], ["O", 0.9972, 0.8214, 0.7526], ["Al", 0.9658, 0.3346, 0.6557], ["Si", 0.3699, 0.5367, 0.7916], ["O", 0.3762, 0.6978, 0.6704], ["Si", 0.2843, 0.9817, 0.9143], ["O", 0.9384, 0.8273, 0.8926], ["O", 0.0167, 0.5711, 0.8077], ["O", 0.802, 0.8197, 0.8303], ["Si", 0.4457, 0.3628, 0.6696], ["O", 0.7904, 0.0424, 0.8535], ["O", 0.1305, 0.1179, 0.9844], ["O", 0.4123, 0.2736, 0.8491], ["Si", 0.1965, 0.7191, 0.5841], ["Si", 0.4005, 0.0169, 0.6537], ["O", 0.9084, 0.6174, 0.7328], ["O", 0.6679, 0.0048, 0.7072], ["O", 0.3507, 0.855, 0.4562], ["O", 0.3474, 0.1074, 0.9107], ["O", 0.3636, 0.3886, 0.9794], ["O", 0.1383, 0.1097, 0.7248], ["O", 0.9059, 0.8917, 0.5487], ["O", 0.7217, 0.2316, 0.7381], ["Si", 0.7412, 0.1945, 0.5242], ["Si", 0.8371, 0.7988, 0.5202], ["O", 0.8457, 0.8255, 0.6927], ["O", 0.1654, 0.5282, 0.9632], ["O", 0.4799, 0.5063, 0.8229], ["Al", 0.0684, 0.6434, 0.5045], ["Al", 0.1758, 0.3707, 0.5162], ["Si", 0.6953, 0.2994, 0.6489], ["Si", 0.8094, 0.7831, 0.8832], ["Si", 0.0573, 0.2153, 0.7403], ["Al", 0.5434, 0.3636, 0.8401], ["O", 0.1469, 0.1325, 0.4553], ["O", 0.2671, 0.3964, 0.557], ["O", 0.0477, 0.4512, 0.6678], ["O", 0.8759, 0.888, 0.9812], ["Si", 0.6602, 0.103, 0.8537], ["O", 0.2838, 0.9448, 0.963], ["O", 0.5771, 0.3113, 0.6752], ["Si", 0.854, 0.9617, 0.8178], ["Si", 0.4294, 0.7591, 0.628], ["O", 0.3193, 0.0586, 0.6151]]}, "definitions": "The barrier for holes is the channel's valence edge less the insulator's, and that for electrons is the insulator's conduction edge less the channel's. By our own rule, the glass's valence edge passes over one filled level for every 20 anions, which in oxides usually puts it 0.2 to 0.7 eV under the highest, and with nitrogen can put it further. Its conduction edge passes over up to as many empty levels that are spread over fewer than ten atoms.", "run_times": ["r²SCAN and HSE06 on the channel's crystal in our DFT code (8 atoms): 44 s on 16 vCPUs (Intel Xeon).", "melt, quench and vibrations of the glass with PET-MAD, 6 runs (112 atoms): 2,626 to 3,510 s each on 4 vCPUs (AMD EPYC).", "r²SCAN relaxation of the glass in our DFT code, 6 runs (112 atoms): 91 to 248 s each on 16 vCPUs (AMD EPYC, Intel Xeon).", "levels of the glass in our DFT code, once with HSE06 and twice with dielectric-dependent PBE0, 6 runs (112 atoms): 170 to 353 s each on 16 vCPUs (AMD EPYC, Intel Xeon).", "melt and quench of the insulator on the channel with PET-MAD, 10 runs (244 atoms): 674 to 1,602 s each on 16 vCPUs (AMD EPYC, Intel Xeon).", "r²SCAN relaxation of the stack in our DFT code, 10 runs (244 atoms): 196 to 440 s each on 16 vCPUs (AMD EPYC, Intel Xeon)."]}